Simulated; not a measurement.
{"material": "amorphous SiO₂/largely crystalline HfO₂ with an oxide layer of 75% Ge and 25% Dy", "family": "dipole layers between amorphous silica and largely crystalline hafnia", "design": {"dopant": "Dy", "codopant": "Ge", "share": 75}, "added_cations_1e14_per_cm2": {"Dy": 1.81, "Ge": 5.44}, "method": "Learned potentials made this structure. NEP89 quenched the two films, and PET-MAD relaxed them, and then, with every mass set to 25 u, melted the middle of the stack at 5000 K, held it at 3200 K for 4.5 ps, cooled it to 1400 K in 9 ps and then to 100 K, and relaxed it. r²SCAN in our DFT code at 500 eV (PAW, Γ point, dipole correction) then relaxed it for up to 12 steps, towards 0.12 eV/Å. Atoms tagged 0 stayed where the potentials put them, and those tagged 2 moved as one body. The undoped stacks' and crystalline oxides' values were calculated beforehand in our DFT code, with the same PAW files. A threshold shift is the vacuum step of a blank, which is the same stack with a layer of HfO₂, less this stack's. The learned potential is poor for open 4f shells, so it melted Y in place of Dy, and only the DFT relaxation tells the two apart. There Dy is trivalent, with its 4f electrons held in the core, so their levels are left out of the gap.", "check_against_measurements": "This method missed its check: for six elements, differences between mean shifts were 0.32 V off, where 0.25 was allowed and predicting no change gives 0.44. That supports a large change's direction, and not its size. The other quantities are unchecked. Measured with Dy alone, in other stacks: about −0.25 V from a 1 nm cap, of which an unknown share reached the interface (Van Elshocht et al., Journal of Vacuum Science and Technology B 27, 209, 2009). No measured shift was compared for Ge.", "limits": "There is no silicon channel, gate metal or fixed charge, and the layer was put at the interface by hand. The potentials have no explicit long-range electrostatics. PET-MAD's energies favour large dipoles more than r²SCAN's do, so it probably exaggerates differences between layers. The slab's free faces can set its gap. The melt's height is fixed by an assumed volume for each oxide, which the added thickness mostly repeats.", "note": "This is one small glass. Its step scatters from glass to glass by 0.6 to 1.2 V, depending on the layer, so only the mean of many is a prediction. A state's shares are as our DFT code divides it among the atoms, and another division would give other shares.", "caution": "Some of these results are doubtful; see the notes after them.", "zero_of_the_shifts": "The blank only adds HfO₂ to HfO₂, which should shift nothing, yet its vacuum step lies 0.26 ± 0.05 V from that of the stack with no layer, for an unknown cause. So the zero of these shifts is unsure by about that much, and those from the blank were mostly more negative than the measured ones. This layer's mean shift is negative from the blank and positive from the stack with no layer, so the calculation doesn't show which way it moves a threshold.", "threshold_shift_of_all_cells_V": {"mean": -0.14, "standard_error": 0.072, "cells": 127, "mean_from_the_stack_with_no_layer": 0.128}, "r2SCAN": {"vacuum_step_hafnia_less_silica_eV": -1.786, "slab_gap_eV": 3.706, "highest_filled_state_shares": {"Si": 0.02, "O": 0.95, "Hf": 0.0, "Dy": 0.03, "Ge": 0.0}, "lowest_empty_state_shares": {"Si": 0.03, "O": 0.6, "Hf": 0.08, "Dy": 0.04, "Ge": 0.26}, "threshold_shift_V": 0.159, "largest_force_left_eV_per_angstrom": 0.115, "dopants": {"Dy": {"effective_coordination_number": 3.94, "oxygen_bond_angstrom": 2.171, "share_of_its_oxygens_on_Si": 0.67, "share_of_its_oxygens_on_Hf": 0.11}, "Ge": {"effective_coordination_number": 4.07, "oxygen_bond_angstrom": 1.763, "share_of_its_oxygens_on_Si": 0.32, "share_of_its_oxygens_on_Hf": 0.42}}, "Si_O_Si_bridges": 40, "oxygens_on_one_Si": 16, "O_O_bonds": 0}, "structure_from_the_learned_potentials": {"cell_angstrom": [10.5, 10.5, 29.0], "elements": "Si Si O O Si O O Si O Si Si Si O O O O Si Si O O O O Si O O O O O Si O Si O O O O O Si O Si O Si O O O O O O O O O Si O Si Si Si Si O Si O O O O O Si Si O O O O O O Si O O O O O O Hf O O O O O Hf O O Hf O Hf O O Hf O O O Hf Hf O Hf Hf O O Hf O O O O Hf Hf O Hf Hf Hf O O O O Hf O O O O O O O Hf O Hf Hf O O Hf O O O O Hf Hf Hf O Hf O O Dy O O Ge Ge Ge O O O O Dy O O O O O Ge O O Ge Ge O O", "tags": "10011110111001011101001010100101101010011100011111101000111000010011101011221221211222222111112112122221121222212121111222111111212221212121112211111111111111111111111", "positions_angstrom": [[5.333, 4.483, 11.004], [10.06, 7.42, 6.217], [2.42, 7.739, 7.355], [3.504, 8.327, 9.802], [0.16, 2.838, 13.76], [0.666, 3.354, 9.458], [6.575, 5.23, 10.282], [6.4, 3.985, 6.763], [5.783, 9.305, 9.997], [7.271, 0.93, 17.441], [7.279, 2.276, 11.541], [7.18, 6.887, 5.91], [9.618, 8.591, 7.268], [0.311, 4.639, 16.527], [2.889, 2.609, 8.279], [0.489, 9.33, 9.655], [1.061, 3.55, 11.018], [7.822, 4.482, 9.538], [6.654, 5.325, 5.82], [0.769, 5.134, 11.304], [2.307, 5.9, 5.559], [6.117, 7.909, 5.18], [4.396, 9.288, 10.785], [0.992, 3.598, 6.753], [4.222, 4.316, 9.865], [8.722, 7.001, 5.351], [7.203, 7.78, 13.264], [6.251, 1.048, 8.327], [8.091, 9.01, 7.633], [4.723, 5.391, 12.203], [3.432, 8.661, 8.205], [1.656, 0.792, 10.516], [9.413, 3.337, 14.606], [0.709, 1.144, 8.2], [8.097, 3.115, 10.382], [4.889, 4.062, 7.332], [9.83, 5.918, 11.122], [2.571, 5.163, 8.034], [4.986, 8.916, 5.805], [9.673, 9.888, 12.129], [1.424, 0.017, 9.1], [6.773, 5.135, 14.268], [0.806, 8.001, 5.312], [0.138, 6.085, 6.977], [6.625, 2.439, 6.182], [5.015, 0.986, 19.61], [6.976, 0.848, 10.863], [4.453, 8.503, 12.232], [0.127, 2.791, 12.151], [9.117, 5.423, 9.744], [2.838, 1.338, 11.433], [2.778, 10.134, 8.198], [0.152, 8.964, 11.248], [1.266, 2.675, 8.088], [3.678, 4.028, 8.399], [6.469, 0.862, 6.702], [4.073, 0.388, 10.933], [1.416, 4.921, 15.331], [5.842, 3.091, 11.664], [7.447, 4.266, 7.962], [7.717, 10.283, 6.646], [4.834, 8.659, 7.411], [3.55, 8.438, 5.118], [6.742, 0.027, 9.544], [1.484, 5.181, 6.808], [7.299, 7.582, 7.396], [2.576, 2.961, 11.322], [8.032, 9.659, 9.092], [7.92, 1.89, 12.935], [5.354, 0.035, 5.777], [2.869, 1.043, 13.006], [2.321, 7.546, 5.74], [2.516, 0.912, 20.277], [2.539, 9.661, 15.046], [3.687, 4.413, 23.831], [6.132, 7.907, 23.878], [5.078, 8.191, 19.727], [6.452, 6.155, 22.066], [7.569, 0.908, 22.346], [10.329, 4.688, 19.571], [3.731, 6.152, 21.87], [9.064, 6.387, 15.1], [10.369, 7.593, 19.738], [8.986, 9.655, 21.87], [7.57, 4.406, 22.352], [8.94, 7.908, 23.827], [3.686, 0.908, 23.822], [2.321, 7.904, 22.348], [6.128, 0.903, 23.871], [9.065, 2.805, 19.729], [2.886, 2.9, 17.976], [7.76, 4.393, 20.19], [4.056, 6.314, 19.754], [9.99, 7.485, 11.088], [8.934, 0.91, 23.823], [5.753, 0.744, 16.934], [1.396, 8.274, 18.504], [10.234, 6.155, 23.455], [3.259, 1.558, 15.738], [2.321, 4.407, 22.352], [4.986, 9.653, 23.45], [6.451, 2.658, 22.064], [1.206, 9.656, 22.068], [6.388, 4.229, 18.439], [10.27, 2.614, 18.121], [6.131, 4.402, 23.882], [0.264, 9.889, 18.732], [8.98, 2.661, 21.87], [4.983, 6.154, 23.458], [2.318, 0.907, 22.351], [3.73, 2.663, 21.872], [9.012, 6.184, 19.566], [7.572, 7.905, 22.352], [3.746, 2.537, 19.793], [1.202, 6.155, 22.061], [7.456, 2.306, 18.407], [5.421, 8.446, 16.814], [3.107, 9.516, 17.933], [4.39, 9.999, 16.277], [8.938, 4.413, 23.828], [3.734, 9.653, 21.866], [1.201, 2.656, 22.061], [8.58, 0.927, 20.27], [2.606, 8.028, 20.236], [4.907, 4.285, 19.829], [2.394, 4.212, 20.22], [9.149, 3.289, 16.595], [7.79, 7.916, 20.17], [10.233, 9.655, 23.457], [1.52, 4.41, 18.371], [0.882, 7.903, 23.878], [0.877, 0.907, 23.88], [4.983, 2.656, 23.457], [4.29, 3.788, 14.525], [0.881, 4.403, 23.878], [8.22, 4.705, 17.648], [3.69, 7.906, 23.82], [9.141, 9.57, 19.724], [10.232, 2.656, 23.455], [3.864, 9.89, 19.806], [8.269, 1.39, 16.23], [6.558, 8.073, 18.322], [6.457, 9.654, 22.058], [8.98, 6.158, 21.87], [2.469, 7.874, 13.637], [5.304, 3.514, 16.995], [8.991, 9.151, 15.438], [8.021, 6.243, 13.728], [2.174, 0.795, 14.536], [9.402, 7.702, 16.235], [5.376, 9.722, 14.476], [4.579, 6.911, 14.335], [2.712, 4.701, 16.332], [0.456, 1.258, 14.36], [8.815, 0.177, 13.907], [1.46, 3.642, 14.3], [0.528, 7.582, 16.853], [8.444, 7.352, 17.746], [8.865, 5.535, 12.397], [1.54, 8.77, 12.067], [3.778, 3.261, 16.215], [7.637, 10.008, 18.248], [2.509, 6.216, 18.474], [5.569, 8.254, 13.622], [5.066, 5.187, 13.912], [5.832, 6.173, 18.476], [1.462, 6.251, 14.488]]}, "structure_after_r2SCAN": {"cell_angstrom": [10.5, 10.5, 29.0], "elements": "Si Si O O Si O O Si O Si Si Si O O O O Si Si O O O O Si O O O O O Si O Si O O O O O Si O Si O Si O O O O O O O O O Si O Si Si Si Si O Si O O O O O Si Si O O O O O O Si O O O O O O Hf O O O O O Hf O O Hf O Hf O O Hf O O O Hf Hf O Hf Hf O O Hf O O O O Hf Hf O Hf Hf Hf O O O O Hf O O O O O O O Hf O Hf Hf O O Hf O O O O Hf Hf Hf O Hf O O Dy O O Ge Ge Ge O O O O Dy O O O O O Ge O O Ge Ge O O", "tags": "10011110111001011101001010100101101010011100011111101000111000010011101011221221211222222111112112122221121222212121111222111111212221212121112211111111111111111111111", "positions_angstrom": [[5.371, 4.556, 10.956], [10.06, 7.42, 6.217], [2.42, 7.739, 7.355], [3.547, 8.349, 9.798], [0.263, 3.068, 13.714], [0.658, 3.38, 9.43], [6.607, 5.308, 10.237], [6.4, 3.985, 6.763], [5.836, 9.355, 10.009], [7.431, 1.222, 17.296], [7.325, 2.368, 11.505], [7.18, 6.887, 5.91], [9.618, 8.591, 7.268], [0.461, 4.905, 16.427], [2.889, 2.609, 8.279], [0.525, 9.342, 9.652], [1.102, 3.632, 10.96], [7.86, 4.561, 9.511], [6.654, 5.325, 5.82], [0.828, 5.221, 11.207], [2.307, 5.9, 5.559], [6.117, 7.909, 5.18], [4.43, 9.341, 10.752], [0.992, 3.598, 6.753], [4.239, 4.375, 9.843], [8.722, 7.001, 5.351], [7.293, 7.852, 13.149], [6.251, 1.048, 8.327], [8.091, 9.01, 7.633], [4.798, 5.481, 12.157], [3.432, 8.661, 8.205], [1.68, 0.83, 10.501], [9.522, 3.625, 14.52], [0.709, 1.144, 8.2], [8.16, 3.212, 10.368], [4.889, 4.062, 7.332], [9.886, 5.998, 11.071], [2.571, 5.163, 8.034], [4.986, 8.916, 5.805], [9.771, 10.012, 12.111], [1.442, 0.036, 9.098], [6.883, 5.247, 14.218], [0.806, 8.001, 5.312], [0.138, 6.085, 6.977], [6.625, 2.439, 6.182], [5.172, 1.318, 19.43], [7.072, 0.916, 10.844], [4.515, 8.571, 12.198], [0.187, 2.906, 12.121], [9.145, 5.529, 9.697], [2.874, 1.405, 11.385], [2.778, 10.134, 8.198], [0.218, 9.035, 11.255], [1.266, 2.675, 8.088], [3.678, 4.028, 8.399], [6.469, 0.862, 6.702], [4.099, 0.439, 10.893], [1.552, 5.168, 15.218], [5.874, 3.154, 11.594], [7.447, 4.266, 7.962], [7.717, 10.283, 6.646], [4.834, 8.659, 7.411], [3.55, 8.438, 5.118], [6.796, 0.067, 9.549], [1.484, 5.181, 6.808], [7.299, 7.582, 7.396], [2.608, 3.025, 11.242], [8.068, 9.677, 9.086], [7.972, 2.055, 12.912], [5.354, 0.035, 5.777], [2.932, 1.17, 12.969], [2.321, 7.546, 5.74], [2.7, 1.266, 20.158], [2.622, 9.902, 15.039], [3.877, 4.772, 23.707], [6.323, 8.267, 23.754], [5.238, 8.515, 19.628], [6.642, 6.515, 21.942], [7.759, 1.267, 22.222], [10.504, 5.029, 19.463], [3.922, 6.512, 21.746], [9.161, 6.562, 15.034], [10.536, 7.952, 19.609], [9.176, 10.014, 21.745], [7.76, 4.766, 22.228], [9.13, 8.267, 23.703], [3.876, 1.268, 23.697], [2.511, 8.264, 22.224], [6.318, 1.262, 23.747], [9.214, 3.146, 19.602], [2.99, 3.2, 17.875], [7.919, 4.744, 20.072], [4.193, 6.635, 19.617], [10.028, 7.566, 11.146], [9.124, 1.269, 23.699], [5.934, 1.045, 16.732], [1.538, 8.622, 18.352], [10.424, 6.514, 23.331], [3.366, 1.797, 15.692], [2.511, 4.766, 22.228], [5.176, 10.012, 23.326], [6.641, 3.017, 21.94], [1.396, 10.015, 21.944], [6.546, 4.574, 18.321], [10.436, 2.927, 18.039], [6.321, 4.762, 23.758], [0.415, 10.241, 18.588], [9.17, 3.02, 21.746], [5.173, 6.513, 23.334], [2.508, 1.267, 22.226], [3.921, 3.023, 21.748], [9.197, 6.522, 19.478], [7.762, 8.264, 22.228], [3.93, 2.872, 19.664], [1.392, 6.514, 21.937], [7.635, 2.625, 18.232], [5.572, 8.761, 16.749], [3.266, 9.831, 17.819], [4.547, 10.282, 16.146], [9.128, 4.772, 23.704], [3.924, 10.012, 21.742], [1.391, 3.015, 21.937], [8.722, 1.273, 20.142], [2.755, 8.38, 20.1], [5.104, 4.607, 19.74], [2.596, 4.592, 20.09], [9.29, 3.565, 16.509], [7.961, 8.261, 20.058], [10.423, 10.014, 23.333], [1.672, 4.743, 18.256], [1.073, 8.262, 23.754], [1.067, 1.267, 23.755], [5.173, 3.015, 23.333], [4.428, 3.904, 14.466], [1.071, 4.763, 23.754], [8.4, 4.999, 17.561], [3.88, 8.266, 23.696], [9.303, 9.916, 19.595], [10.422, 3.015, 23.331], [4.026, 10.222, 19.676], [8.478, 1.637, 16.119], [6.711, 8.375, 18.234], [6.647, 10.013, 21.934], [9.17, 6.517, 21.745], [2.614, 8.12, 13.647], [5.405, 3.776, 16.971], [8.964, 9.344, 15.354], [8.13, 6.343, 13.659], [2.259, 1.033, 14.523], [9.495, 7.92, 16.119], [5.43, 9.838, 14.355], [4.71, 7.025, 14.308], [2.866, 4.984, 16.199], [0.547, 1.507, 14.364], [8.96, 0.393, 13.848], [1.581, 3.877, 14.2], [0.633, 7.906, 16.722], [8.581, 7.614, 17.662], [8.946, 5.568, 12.35], [1.623, 8.88, 12.044], [3.895, 3.501, 16.154], [7.786, 10.321, 18.138], [2.657, 6.556, 18.325], [5.682, 8.349, 13.545], [5.179, 5.314, 13.853], [5.936, 6.491, 18.326], [1.539, 6.499, 14.386]]}, "notes_on_the_results": {"known_limit": "Where our DFT code holds a lanthanide's 4f shell in the core, it uses pslibrary's PAW files with an added f projector. That projector was set by agreement with VASP, so a repeat in VASP isn't wholly independent. "}, "run_times": ["melt and quench of 2 cells with the learned potential PET-MAD, 64 runs (167 atoms): 2,056 to 4,812 s each on 4 vCPUs (AMD EPYC, Intel Xeon).", "r²SCAN relaxation in our DFT code, 127 runs (167 atoms): 103 to 2,742 s each on 16 vCPUs (AMD EPYC, Intel Xeon).", "HSE06 single point in our DFT code, 4 runs (167 atoms): 572 to 2,752 s each on 16 vCPUs (AMD EPYC, Intel Xeon)."]}